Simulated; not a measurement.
{"formula": "SrMnO3", "space_group": "P6_3/mmc", "property": "orbital make-up of the electronic states", "method": {"name": "r²SCAN+U (U = 1.7 eV on Mn), with Löwdin's projections of the states", "program": "our DFT code", "known_error": "In our tests on eleven compounds of Cr to Ni, VASP's U, which acts on other orbitals than our DFT code's, gave the d states 1 to 9 points more of the valence edge, in one made the lowest empty state another band's, and moved the d states' centre up by up to 0.4 eV and the anion's p down by up to 0.6 in the five where those were compared, while another choice of orbitals often changes a share by 10 to 60% of itself."}, "notes": ["Our DFT code projects the states on free atoms' orbitals, made orthogonal by Löwdin's method, and our own script averages over energy, so counts and shares are approximate.", "A shell's centre is the mean energy of the middle 80% of its filled states, over all its element's atoms, and its marks are the means around their 10% and 90% points. Its count includes its share of the bonds, so a formally empty shell has one too.", "What a shell has below the lowest energy that is counted, as in the 2s bands of N, O and F, is left out, so its count can be short.", "Energies are from the valence-band top, and states are counted down to −12 eV. A shell may have gaps between its marks, so its centre is a mean and needn't be a level. Weight in a distant band can pull a mark far out, and the centre too.", "The U lowers the filled states of the shell that it acts on and raises the empty ones, so these figures depend on its size.", "The shares of the highest filled and the lowest empty state are means over any states that are degenerate with them. Those within 0.3 eV can differ, since a flatter band nearby can outweigh that state.", "The rest of the states lies in shells that aren't named, such as most elements' outer s, or in no orbital, as between the atoms. Most metals' empty p shells aren't projected on, so their neighbours' counts and shares take in part of that weight.", "The empty d shell of Sr is projected on for the shares, and not for the counts.", "The d shell of Sr is wide enough to take in part of the neighbours' states, so its weight in the filled states can be too high.", "The remaining notes are on the crystal's structure and ground state.", "In our tests on oxides, the gap in r²SCAN with a U missed measured ones by 0.5 eV on average, and was about as often too wide as too narrow.", "r²SCAN+U can choose the wrong magnetic order, or give one to a crystal that really has none."], "values": {"filled_shells": {"Mn 3d": {"electrons_per_atom": 4.8, "centre_eV": -4.07, "lower_mark_eV": -5.5, "upper_mark_eV": -1.1}, "O 2p": {"electrons_per_atom": 5.1, "centre_eV": -2.49, "lower_mark_eV": -5.2, "upper_mark_eV": -0.5}}, "shares_within_0.3_eV_of_the_valence_band_top_percent": {"O 2p": 90, "Mn 3d": 7, "Sr 4d": 2, "the rest": 1}, "shares_within_0.3_eV_of_the_conduction_band_bottom_percent": {"Mn 3d": 65, "O 2p": 26, "Sr 4d": 1, "the rest": 8}, "shares_of_the_highest_filled_state_percent": {"O 2p": 99, "the rest": 1}, "shares_of_the_lowest_empty_state_percent": {"Mn 3d": 68, "O 2p": 23, "Sr 4d": 3, "the rest": 6}}, "structure": {"cell": {"a": 5.427, "c": 13.398}, "sites": [["Sr", "2b", 0, 0, 0.25], ["Sr", "4f", "1/3", "2/3", 0.0886], ["Mn", "2a", 0, 0, 0], ["Mn", "4f", "1/3", "2/3", 0.6565], ["O", "6h", 0.5145, 0.029, 0.25], ["O", "12k", 0.1647, 0.3294, 0.5811]], "relaxed_in": "r²SCAN+U (U = 1.7 eV on Mn)", "starting_structure": "a calculated one from the Materials Project"}, "ground_state": {"method": "r²SCAN+U", "program": "our DFT code", "energy_above_hull_meV_per_atom": 7, "magnetic_order": "antiferromagnetic"}, "notes_on_the_results": {"notes": ["The remaining notes are on the crystal's structure and ground state.", "The crystal lies 7 meV per atom above another structure of this formula, one from the Materials Project in space group C222_1."]}, "run_times": {"this_property": ["Our DFT code, r²SCAN+U single point with density of states, 2 runs (30 atoms, 108 k-points, 720-point k-mesh for the density of states, spin-polarised): 94 s to 1.8 min each on 16 vCPUs (AMD EPYC).", "Of these, the runs added for the analysis of the shells (methods run: r²SCAN+U) used 25 vCPU-minutes.", "Of these, the runs added for the analysis of the band edges (methods run: r²SCAN+U) used 29 vCPU-minutes.", "A calculation may also rest on runs that weren't added for it."]}}